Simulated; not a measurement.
{"material": "amorphous SiO₂/largely crystalline HfO₂ with an oxide layer of 75% Ba and 25% Yb", "family": "dipole layers between amorphous silica and largely crystalline hafnia", "design": {"dopant": "Yb", "codopant": "Ba", "share": 75}, "added_cations_1e14_per_cm2": {"Ba": 5.44, "Yb": 1.81}, "method": "Learned potentials made this structure. NEP89 quenched the two films, and PET-MAD relaxed them, and then, with every mass set to 25 u, melted the middle of the stack at 5000 K, held it at 3200 K for 4.5 ps, cooled it to 1400 K in 9 ps and then to 100 K, and relaxed it. r²SCAN in VASP at 420 eV (PAW, Γ point, dipole correction) then relaxed it for up to 12 steps, towards 0.12 eV/Å. Atoms tagged 0 stayed where the potentials put them, and those tagged 2 moved as one body. A threshold shift is the vacuum step of a blank, which is the same stack with a layer of HfO₂, less this stack's. The learned potential is poor for open 4f shells, so it melted Lu in place of Yb, and only the DFT relaxation tells the two apart. There Yb is trivalent, with its 4f electrons held in the core, so their levels are left out of the gap. Our DFT code has no PAW file of Eu, Gd or Yb with 4f in the core, so VASP calculated these cells. The undoped ones are our DFT code's.", "check_against_measurements": "This method missed its check: for six elements, differences between mean shifts were 0.32 V off, where 0.25 was allowed and predicting no change gives 0.44. That supports a large change's direction, and not its size. The other quantities are unchecked. No measured shift was compared for Ba. No measured shift was compared for Yb.", "limits": "There is no silicon channel, gate metal or fixed charge, and the layer was put at the interface by hand. The potentials have no explicit long-range electrostatics. PET-MAD's energies favour large dipoles more than r²SCAN's do, so it probably exaggerates differences between layers. The slab's free faces can set its gap. The melt's height is fixed by an assumed volume for each oxide, which the added thickness mostly repeats.", "note": "This is one small glass. Its step scatters from glass to glass by 0.6 to 1.2 V, depending on the layer, so only the mean of many is a prediction. A state's shares are of its weight inside VASP's PAW spheres, and another division would give other shares.", "zero_of_the_shifts": "The blank only adds HfO₂ to HfO₂, which should shift nothing, yet its vacuum step lies 0.26 ± 0.05 V from that of the stack with no layer, for an unknown cause. So the zero of these shifts is unsure by about that much, and those from the blank were mostly more negative than the measured ones.", "threshold_shift_of_all_cells_V": {"mean": -1.179, "standard_error": 0.086, "cells": 127, "mean_from_the_stack_with_no_layer": -0.911}, "r2SCAN": {"vacuum_step_hafnia_less_silica_eV": -0.004, "slab_gap_eV": 3.582, "highest_filled_state_shares": {"Si": 0.0, "O": 0.95, "Hf": 0.05, "Ba": 0.0, "Yb": 0.0}, "lowest_empty_state_shares": {"Si": 0.12, "O": 0.38, "Hf": 0.03, "Ba": 0.24, "Yb": 0.22}, "threshold_shift_V": -1.414, "largest_force_left_eV_per_angstrom": 0.27, "dopants": {"Ba": {"effective_coordination_number": 4.82, "oxygen_bond_angstrom": 2.635, "share_of_its_oxygens_on_Si": 0.37, "share_of_its_oxygens_on_Hf": 0.78}, "Yb": {"effective_coordination_number": 4.17, "oxygen_bond_angstrom": 2.094, "share_of_its_oxygens_on_Si": 1.0, "share_of_its_oxygens_on_Hf": 0.0}}, "Si_O_Si_bridges": 40, "oxygens_on_one_Si": 15, "O_O_bonds": 0}, "structure_from_the_learned_potentials": {"cell_angstrom": [10.5, 10.5, 30.0], "elements": "Si O O Si Si Si Si O O Si Si O Si O O O O O O Si O O Si O O O O Si O Si O Si O O O O O O Si O O O Si O Si O Si Si O Si O Si Si O O Si O O O O O O O Si O Si O O O O O O O O O Hf Hf Hf O O O Hf O Hf O Hf O Hf Hf Hf O O O Hf O O Hf Hf O O Hf Hf O O O Hf O O Hf O O Hf O O O O O Hf Hf O O Hf O O Hf O O Hf Hf O O O O O O O O O O O Hf O O O O Ba Yb O O Ba O Ba Ba O O Yb O Ba Ba O O", "tags": "00011000001101010111011001100101111101110100111110001101111001001010101012121222221222212211211211212121112211121121212211221222211121121121112211111111111111111", "positions_angstrom": [[0.76, 0.581, 6.138], [4.452, 4.374, 8.304], [8.65, 3.185, 7.028], [0.304, 3.137, 11.972], [9.888, 5.378, 10.454], [4.683, 7.5, 6.838], [5.706, 1.906, 6.231], [0.191, 9.733, 6.845], [2.17, 0.05, 5.486], [8.631, 1.666, 6.438], [7.031, 6.528, 10.988], [4.409, 7.922, 10.655], [9.533, 9.768, 7.988], [0.404, 3.076, 13.618], [4.379, 6.017, 6.225], [0.524, 4.721, 11.442], [1.183, 1.844, 7.064], [4.062, 1.096, 10.202], [8.58, 5.907, 11.517], [8.066, 2.832, 12.68], [5.341, 3.475, 5.966], [5.737, 9.887, 9.278], [5.012, 1.506, 14.499], [3.704, 10.429, 7.741], [3.813, 7.754, 8.194], [6.704, 2.506, 11.962], [10.288, 6.82, 9.844], [9.352, 4.511, 7.631], [2.787, 3.875, 6.328], [10.12, 1.866, 14.489], [4.206, 8.718, 5.848], [8.541, 5.817, 13.391], [10.217, 9.595, 9.478], [7.947, 4.282, 13.494], [6.206, 0.447, 14.716], [8.609, 1.808, 13.809], [7.197, 1.58, 5.688], [6.916, 8.153, 11.224], [3.286, 4.284, 9.493], [5.951, 5.65, 11.714], [8.646, 0.603, 7.681], [3.756, 3.742, 10.903], [1.56, 3.396, 7.275], [2.054, 3.38, 8.82], [3.244, 7.407, 9.626], [1.098, 1.918, 11.365], [0.37, 8.297, 10.258], [4.061, 0.496, 11.752], [1.933, 8.298, 9.857], [7.62, 7.162, 7.986], [9.89, 1.242, 5.445], [4.726, 0.668, 8.771], [5.646, 9.004, 10.633], [2.279, 9.296, 16.003], [8.622, 8.436, 7.984], [2.845, 0.205, 16.633], [7.124, 6.507, 9.383], [9.225, 2.99, 11.562], [4.283, 1.571, 12.96], [9.582, 4.357, 9.227], [0.354, 4.46, 6.996], [1.943, 1.504, 16.801], [4.675, 0.869, 5.511], [4.265, 4.461, 6.68], [9.894, 2.288, 16.009], [3.661, 10.243, 6.116], [2.836, 5.858, 9.782], [8.454, 5.859, 7.402], [0.248, 8.551, 11.834], [5.608, 1.663, 7.848], [5.391, 10.038, 11.853], [6.298, 7.531, 7.1], [2.161, 6.982, 18.423], [6.53, 1.659, 24.552], [7.459, 7.581, 19.637], [5.092, 1.658, 23.027], [6.267, 0.005, 16.857], [10.348, 5.153, 23.022], [6.204, 10.407, 22.74], [8.975, 5.152, 24.491], [3.678, 6.913, 22.547], [10.342, 1.658, 23.024], [0.167, 0.375, 18.561], [5.09, 8.659, 23.032], [3.676, 10.411, 22.544], [7.677, 10.406, 24.125], [8.936, 3.398, 22.539], [3.4, 7.097, 20.337], [7.68, 6.906, 24.125], [7.681, 3.403, 24.123], [2.368, 1.14, 20.462], [1.088, 3.237, 19.604], [3.719, 8.663, 24.504], [0.991, 5.326, 18.901], [3.898, 3.099, 18.864], [8.93, 6.908, 22.54], [4.005, 10.365, 20.151], [0.804, 10.387, 20.348], [1.278, 8.658, 24.552], [10.328, 5.168, 20.856], [2.427, 6.908, 24.129], [5.847, 2.464, 19.021], [6.213, 3.406, 22.731], [10.112, 1.522, 20.963], [9.96, 6.608, 18.583], [9.135, 3.37, 20.375], [0.964, 3.406, 22.732], [6.536, 5.154, 24.552], [0.464, 2.402, 17.778], [7.986, 9.874, 17.268], [6.342, 2.044, 17.123], [2.429, 3.406, 24.126], [5.237, 8.792, 16.466], [2.382, 8.959, 20.359], [0.956, 6.908, 22.739], [4.903, 8.687, 20.906], [0.954, 10.409, 22.738], [9.11, 6.828, 20.378], [2.425, 10.409, 24.128], [8.971, 8.658, 24.495], [7.88, 5.106, 20.397], [6.245, 5.948, 19.523], [3.72, 1.658, 24.501], [3.686, 3.404, 22.543], [2.914, 3.146, 20.529], [6.205, 6.909, 22.741], [1.284, 5.155, 24.552], [10.341, 8.658, 23.024], [5.096, 5.155, 23.028], [3.459, 6.676, 15.55], [9.99, 5.996, 13.978], [10.106, 8.695, 20.839], [8.927, 10.408, 22.538], [4.972, 5.447, 20.913], [9.345, 3.513, 18.398], [6.531, 8.657, 24.555], [4.815, 1.712, 20.88], [6.168, 4.46, 18.228], [1.278, 1.661, 24.553], [7.49, 2.304, 20.102], [3.536, 7.896, 17.095], [5.64, 0.327, 18.87], [3.724, 5.157, 24.497], [8.97, 1.653, 24.498], [2.844, 10.056, 12.16], [10.146, 8.798, 16.981], [0.882, 0.052, 12.28], [0.317, 0.449, 14.219], [3.352, 10.077, 18.068], [5.527, 8.28, 14.023], [7.466, 6.83, 13.904], [7.765, 10.162, 20.216], [3.725, 4.092, 16.542], [2.488, 5.254, 20.35], [1.281, 4.268, 17.24], [5.182, 3.778, 12.385], [3.997, 0.91, 15.656], [7.854, 3.923, 16.315], [1.684, 6.728, 13.526], [5.224, 3.124, 14.565], [4.65, 7.061, 18.708]]}, "structure_after_r2SCAN": {"cell_angstrom": [10.5, 10.5, 30.0], "elements": "Si O O Si Si Si Si O O Si Si O Si O O O O O O Si O O Si O O O O Si O Si O Si O O O O O O Si O O O Si O Si O Si Si O Si O Si Si O O Si O O O O O O O Si O Si O O O O O O O O O Hf Hf Hf O O O Hf O Hf O Hf O Hf Hf Hf O O O Hf O O Hf Hf O O Hf Hf O O O Hf O O Hf O O Hf O O O O O Hf Hf O O Hf O O Hf O O Hf Hf O O O O O O O O O O O Hf O O O O Ba Yb O O Ba O Ba Ba O O Yb O Ba Ba O O", "tags": "00011000001101010111011001100101111101110100111110001101111001001010101012121222221222212211211211212121112211121121212211221222211121121121112211111111111111111", "positions_angstrom": [[0.76, 0.581, 6.138], [4.452, 4.374, 8.304], [8.65, 3.185, 7.028], [0.299, 3.286, 11.941], [9.863, 5.426, 10.44], [4.683, 7.5, 6.838], [5.706, 1.906, 6.231], [0.191, 9.733, 6.845], [2.17, 0.05, 5.486], [8.631, 1.666, 6.438], [7.014, 6.624, 10.996], [4.357, 7.957, 10.655], [9.533, 9.768, 7.988], [0.364, 3.189, 13.578], [4.379, 6.017, 6.225], [0.548, 4.841, 11.397], [1.183, 1.844, 7.064], [4.012, 1.134, 10.155], [8.545, 5.976, 11.503], [8.038, 2.914, 12.579], [5.341, 3.475, 5.966], [5.722, 9.916, 9.306], [4.784, 1.798, 14.428], [3.704, 10.429, 7.741], [3.813, 7.754, 8.194], [6.682, 2.576, 11.858], [10.227, 6.893, 9.842], [9.352, 4.511, 7.631], [2.787, 3.875, 6.328], [10.031, 2.035, 14.459], [4.206, 8.718, 5.848], [8.517, 5.863, 13.355], [10.202, 9.656, 9.476], [7.886, 4.331, 13.445], [6.029, 0.839, 14.765], [8.611, 1.823, 13.623], [7.197, 1.58, 5.688], [6.884, 8.249, 11.231], [3.26, 4.316, 9.471], [5.898, 5.758, 11.667], [8.646, 0.603, 7.681], [3.708, 3.792, 10.882], [1.56, 3.396, 7.275], [2.054, 3.38, 8.82], [3.206, 7.427, 9.618], [1.06, 2.051, 11.315], [0.339, 8.354, 10.269], [3.947, 0.6, 11.722], [1.896, 8.319, 9.851], [7.62, 7.162, 7.986], [9.89, 1.242, 5.445], [4.726, 0.668, 8.771], [5.575, 9.053, 10.67], [1.972, 9.674, 15.984], [8.622, 8.436, 7.984], [2.541, 0.632, 16.523], [7.118, 6.573, 9.394], [9.214, 3.185, 11.503], [4.206, 1.734, 12.849], [9.582, 4.357, 9.227], [0.354, 4.46, 6.996], [1.718, 1.99, 16.707], [4.675, 0.869, 5.511], [4.265, 4.461, 6.68], [9.666, 2.58, 15.913], [3.661, 10.243, 6.116], [2.789, 5.882, 9.707], [8.454, 5.859, 7.402], [0.186, 8.691, 11.825], [5.608, 1.663, 7.848], [5.246, 10.088, 11.872], [6.298, 7.531, 7.1], [1.896, 7.499, 18.296], [6.184, 2.266, 24.42], [7.162, 8.127, 19.46], [4.746, 2.265, 22.894], [5.894, 0.492, 16.911], [10.001, 5.761, 22.89], [5.858, 11.014, 22.607], [8.628, 5.76, 24.358], [3.332, 7.521, 22.414], [9.996, 2.265, 22.891], [-0.08, 0.942, 18.475], [4.743, 9.267, 22.9], [3.33, 11.018, 22.412], [7.331, 11.014, 23.992], [8.59, 4.005, 22.406], [3.091, 7.659, 20.249], [7.334, 7.513, 23.992], [7.334, 4.01, 23.99], [2.045, 1.722, 20.322], [0.776, 3.822, 19.488], [3.372, 9.27, 24.372], [0.711, 5.882, 18.795], [3.563, 3.758, 18.791], [8.584, 7.515, 22.407], [3.665, 10.934, 20.086], [0.483, 10.978, 20.28], [0.932, 9.266, 24.419], [10.002, 5.748, 20.722], [2.081, 7.515, 23.996], [5.471, 3.028, 18.968], [5.867, 4.013, 22.599], [9.786, 2.128, 20.836], [9.697, 7.172, 18.481], [8.796, 3.945, 20.245], [0.617, 4.013, 22.599], [6.189, 5.761, 24.42], [0.217, 2.931, 17.682], [7.657, 10.52, 17.301], [5.76, 2.55, 17.032], [2.083, 4.013, 23.993], [5.046, 9.217, 16.442], [2.051, 9.542, 20.22], [0.61, 7.515, 22.606], [4.562, 9.267, 20.802], [0.608, 11.016, 22.606], [8.796, 7.399, 20.252], [2.079, 11.016, 23.996], [8.624, 9.265, 24.362], [7.577, 5.682, 20.264], [5.947, 6.494, 19.394], [3.374, 2.266, 24.368], [3.339, 4.012, 22.41], [2.572, 3.738, 20.442], [5.859, 7.516, 22.608], [0.937, 5.762, 24.419], [9.995, 9.266, 22.892], [4.75, 5.762, 22.895], [3.38, 7.106, 15.52], [9.978, 6.045, 13.885], [9.774, 9.279, 20.703], [8.58, 11.016, 22.405], [4.662, 6.048, 20.79], [9.045, 3.95, 18.254], [6.184, 9.264, 24.422], [4.449, 2.34, 20.771], [5.879, 4.984, 18.121], [0.931, 2.268, 24.42], [7.15, 2.894, 19.977], [3.316, 8.361, 17.038], [5.329, 0.894, 18.892], [3.378, 5.764, 24.364], [8.624, 2.26, 24.365], [2.684, 10.222, 12.146], [9.847, 9.4, 17.018], [0.723, 0.24, 12.261], [0.25, 0.603, 14.257], [3.164, 10.573, 17.938], [5.658, 8.585, 14.144], [7.421, 6.867, 13.871], [7.435, 10.726, 20.145], [3.453, 4.475, 16.395], [2.15, 5.843, 20.285], [1.007, 4.787, 17.136], [5.159, 3.887, 12.299], [3.664, 1.194, 15.445], [7.514, 4.196, 16.226], [1.5, 7.368, 13.792], [4.977, 3.421, 14.43], [4.368, 7.628, 18.653]]}, "run_times": ["melt and quench of 2 cells with the learned potential PET-MAD, 64 runs (161 atoms): 2,278 to 5,481 s each on 4 vCPUs (AMD EPYC, Intel Xeon).", "r²SCAN relaxation in VASP, 127 runs (161 atoms): 1,347 to 9,140 s each on 16 vCPUs (AMD EPYC, Intel Xeon).", "HSE06 single point in VASP, 4 runs (161 atoms): 1,898 to 2,344 s each on 16 vCPUs (AMD EPYC)."]}